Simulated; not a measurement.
{"formula": "Hf4AuAlN2", "space_group": "P-6m2", "property": "relaxed structure and formation energy", "method": {"name": "r²SCAN", "program": "dft", "known_error": "On compounds other than oxides and halides in our tests, it missed measured formation enthalpies by 0.06 eV per atom and volumes by 1.6% on average. Its competing phases and elements may have used any of our builds. Put on one zero, their energies agreed within 0.13 meV per atom in nine of ten, but about one magnetic run in fifty ended in another state."}, "notes": ["A learned potential took the relaxation's first steps, and DFT finished it. No distortion of lower symmetry was looked for, except any that an order of spins or orbitals brings, so the crystal may be unstable against one.", "The values with spin–orbit coupling rest on a further run, with no atom moved. All the others leave it out.", "The hull is built from a list of measured and predicted phases of these elements, in the same method. Most of those were relaxed by a learned potential and then loosely by DFT, which in a few left the potential's cell as it was.", "In our tests the cohesive energies of 22 transition metals missed by 0.4 eV per atom on average, and a compound carries its elements' errors in proportion.", "The states at the Fermi level are averaged over about 0.1 eV.", "A label such as Hf1 counts that element's sites, in the structure's order.", "The formation energy is relative to hcp Hf, fcc Au, fcc Al and N₂ molecules.", "Our list of phases has no other structure of this formula, so none was compared."], "values": {"formation_energy_eV_per_atom": -1.182, "energy_above_hull_meV_per_atom": 72, "cohesive_energy_eV_per_atom": 6.44, "band_gap_eV": 0.0, "states_at_fermi_level_per_eV_per_atom": 0.31, "unenhanced_sommerfeld_coefficient_mJ_per_K2_per_mol_of_atoms": 0.73, "density_g_per_cm3": 12.73, "volume_Å3_per_atom": 15.75, "magnetic_order": "none", "formation_energy_with_spin_orbit_eV_per_atom": -1.19, "band_gap_with_spin_orbit_eV": 0.0, "states_at_fermi_level_with_spin_orbit_per_eV_per_atom": 0.32, "dimensions_of_bonding": 3, "is_polar": false, "nearest_neighbours_Å": {"Hf–N": 2.23, "Hf–Au": 2.9, "Hf–Al": 2.93}, "neighbours": {"Hf1": "3 N at 2.26 Å, 3 Al at 2.93 Å and 9 Hf (3 at 3.13 and 6 at 3.22 Å)", "Hf2": "3 N at 2.23 Å, 3 Au at 2.90 Å and 9 Hf (3 at 3.13 and 6 at 3.22 Å)", "Au": "6 Hf at 2.90 Å and 6 Au at 3.22 Å [anticuboctahedron]", "Al": "6 Hf at 2.93 Å and 6 Al at 3.22 Å [anticuboctahedron]", "N": "6 Hf (3 at 2.23 and 3 at 2.26 Å) [NHf₆ octahedron]"}, "lowest_mixture_of_other_formulas": [{"formula": "Hf3AuN", "space_group": "Cmcm", "share_of_atoms": 0.417, "formation_energy_eV_per_atom": -1.121, "structure_is_from": "OQMD"}, {"formula": "HfN", "space_group": "P6_3/mmc", "share_of_atoms": 0.333, "formation_energy_eV_per_atom": -1.918, "structure_is_from": "OQMD"}, {"formula": "Hf2AuAl3", "space_group": "R-3m", "share_of_atoms": 0.25, "formation_energy_eV_per_atom": -0.591, "structure_is_from": "the Materials Project"}], "energy_above_that_mixture_meV_per_atom": 72}, "structure": {"cell": {"a": 3.219, "c": 14.042}, "sites": [["Hf", "2g", 0, 0, 0.3383], ["Hf", "2h", "1/3", "2/3", 0.1589], ["Au", "1a", 0, 0, 0], ["Al", "1d", "1/3", "2/3", 0.5], ["N", "2i", "2/3", "1/3", 0.2463]], "relaxed_in": "r²SCAN", "before_relaxation": {"source": "a calculated one from the Open Quantum Materials Database", "space_group": "P-6m2", "cell": {"a": 3.222, "c": 14.086}, "sites": [["Hf", "2g", 0, 0, 0.3393], ["Hf", "2h", "1/3", "2/3", 0.1607], ["Au", "1a", 0, 0, 0], ["Al", "1d", "1/3", "2/3", 0.5], ["N", "2i", "2/3", "1/3", 0.2483]]}}, "notes_on_the_results": {"notes": ["Through its 3 N, each Hf shares edges with 3 Hf, and corners with 9 Hf (Hf–N–Hf 91 to 179°). That count leaves out Au and Al.", "The HfN in the mixture lies 39 meV per atom below a measured form, which is in space group Fm-3m (COD 1539063).", "No lower state came from starting with parallel spins."]}, "run_times": {"relaxation_and_ground_state": ["The learned potential PET-MAD, first guess at the structure, which DFT may not use (8 atoms): 12 s on 4 vCPUs (AMD EPYC).", "r²SCAN single point, 5 runs (8 atoms): from 10 s (363 k-points, light settings) to 21 s (900 k-points) on 4 vCPUs (AMD EPYC), summing to 79 s.", "r²SCAN relaxation (8 atoms, 432 k-points, 6 steps): 25 s on 4 vCPUs (AMD EPYC).", "r²SCAN single point with band energies (8 atoms, 432 k-points, bands at 150 k-points): 32 s on 4 vCPUs (AMD EPYC).", "r²SCAN single point with density of states (8 atoms, 162 k-points, 1,296-point k-mesh for the density of states): 23 s on 4 vCPUs (AMD EPYC).", "r²SCAN+SOC single point with density of states (8 atoms, 162 k-points, 1,296-point k-mesh for the density of states): 25 s on 16 vCPUs (AMD EPYC).", "Together these used 18 vCPU-minutes."]}}